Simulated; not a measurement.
{"formula": "BiSb3Te6", "space_group": "R-3m", "property": "lattice thermal conductivity", "of": {"temperature_K": 600}, "method": {"name": "the phonons' Boltzmann equation with three-phonon, four-phonon and isotope scattering, and wave-like tunnelling between branches, on forces from r²SCAN+rVV10", "program": "The DFT code, phono3py 4.13 and FourPhonon 1.3, with our own scripts for the force constants", "known_error": "In our tests near 300 K, some in PBEsol, crystals that were too anharmonic for this method or had imaginary modes came out at 0.3 to 4 times the measured value."}, "notes": ["The conductivity is the ordered model's. Scattering by disorder is left out, so the disordered alloy's may be several times lower, above all where it mixes unlike masses.", "Wavevectors q are in the reciprocal axes of the conventional cell.", "The vibrations are calculated without spin–orbit coupling, which can shift them with such heavy atoms.", "The remaining notes are on the crystal's structure and ground state.", "The ground state's band edges weren't searched for again with spin–orbit coupling, so its gap with that may be too wide. The ground state's two gaps alone don't show whether spin–orbit coupling has inverted the bands.", "Without spin–orbit coupling, the gap in r²SCAN+rVV10 of a compound of Pb, Bi or Po can be far wider than the real one, as it is in PbTe and Bi₂Te₃.", "With spin–orbit coupling a gap in r²SCAN+rVV10 is usually too narrow, unless the bands are inverted, so it needn't be nearer the real one than the gap without."], "caution": "Some of these results are doubtful; see the notes after them.", "values": {"conductivity_W_per_m_K": null}, "structure": {"cell": {"a": 8.628, "c": 31.106}, "sites": [["Bi", "6c", 0, 0, 0.3984], ["Sb", "18h", 0.1659, 0.8341, 0.9363], ["Te", "3a", 0, 0, 0], ["Te", "6c", 0, 0, 0.2162], ["Te", "9e", 0.5, 0, 0], ["Te", "18h", 0.1621, 0.8379, 0.1192]], "relaxed_in": "r²SCAN+rVV10", "starting_structure": "an ordered model of a disordered alloy, made by putting other elements into a structure from the Materials Project or the Crystallography Open Database and relaxing it with the learned potential PET-OMat"}, "ground_state": {"method": "r²SCAN+rVV10", "program": "dft", "energy_above_hull_meV_per_atom": 0, "magnetic_order": "none"}, "notes_on_the_results": {"notes": ["The conductivity isn't settled, since at 600 K the calculated widths of its phonons are on average 8.1% of their frequencies, and we trust this perturbation theory only up to 8%. The fitted force constants give no imaginary phonon.", "Much of the heat would pass by tunnelling between modes, which this method overestimates in a crystal of weakly bound layers, chains or molecules. The solution itself came to 0.71 W/(m K), as a mean over directions. That and the figures below may be far off, and count as no values. In our tests, crystals that were too anharmonic mostly came out at 0.4 to 0.9 times their measured conductivities, but CuI at 4 times. The force constants were fitted to the forces in 70 randomly displaced supercells, with Born charges found by perturbation theory with r²SCAN.", "By direction, the solution came to 0.89 W/(m K) in the plane of a and b, and 0.35 along c. The lowest isn't settled, since much of it is tunnelling between modes, which this method overestimates across weakly bound layers or chains.", "The heat capacity is 1.23 MJ/(m³ K). In displacements as large as classical thermal motion's, the cubic forces are 30% of the harmonic ones. The strongest bonds set that figure, which says little of a loosely held atom. Over all the modes, most of which carry little heat, the phonons' widths are on average 8.1% of their frequencies. Four-phonon collisions make 12% of the scattering of those that carry the heat.", "Half of the heat is carried by phonons below 22 cm⁻¹, and nine tenths below 78, in a spectrum that reaches 167. Half is carried by free paths of over 13 nm, in modes that hold 0.87% of the heat capacity. Half is carried by phonons that are faster than 1.4 km/s, and half by those that live longer than 9.8 ps. These medians follow whichever modes still carry the heat, so more scattering can raise them.", "By frequency, in steps of 20 cm⁻¹ from zero, the shares of the heat are 43, 36, 7, 4, 3 and 3%, with 4% above 120. By branch, counted from the lowest at each wavevector, the first 6 carry 30, 23, 25, 1, 1 and 0%, and the other 54 together 20%.", "These are the 8 modes with the largest shares of the heat on this mesh of 441 wavevectors, each with its number of equivalent wavevectors, its frequency, speed and lifetime, and their joint share: branch 3 at q = (1/7, 0, 0), ×6, 20 cm⁻¹, 3.0 km/s, 15 ps, 5.2%; branch 3 at q = (0, 1/7, 1/3), ×6, 20 cm⁻¹, 2.7 km/s, 20 ps, 4.3%; branch 3 at q = (0, 0, 1/3), ×2, 8 cm⁻¹, 2.1 km/s, 110 ps, 3.3%; branch 1 at q = (1/7, 0, 0), ×6, 10 cm⁻¹, 1.8 km/s, 27 ps, 3.3%; branch 2 at q = (1/7, 0, 0), ×6, 11 cm⁻¹, 1.8 km/s, 22 ps, 2.7%; branch 2 at q = (1/7, 0, 1/3), ×6, 10 cm⁻¹, 1.5 km/s, 40 ps, 2.7%; branch 1 at q = (1/7, 0, 1/3), ×6, 10 cm⁻¹, 1.3 km/s, 50 ps, 2.5%; branch 3 at q = (1/7, 0, 1/3), ×6, 22 cm⁻¹, 2.6 km/s, 11 ps, 2.5%. The modes nearest Γ also stand for the longer waves that the mesh misses, so their shares, and those of the lowest frequencies, depend on the mesh.", "It would be 11% higher without four-phonon scattering, the same with one isotope of each element, and the same by relaxation times, which treat every collision as resisting the flow. Tunnelling between modes gives 35% of it, or 0.25 W/(m K), which is left out of the shares of the heat above. Tunnelling isn't calculated again for any figure in grains, with one isotope or without four-phonon scattering. Our own correction for the longest sound waves, which phono3py's mesh samples poorly, gives 8% of the conductivity. In grains of 100 nm, whose walls scatter every phonon, it is 0.62 W/(m K), or 87% as much.", "At 600 K its phonons are strongly damped. Heat then also shifts their frequencies, which is left out, and can change the value by a third or more.", "A separate calculation of its harmonic spectrum, by frozen waves, found no imaginary mode at its own wavevectors."]}, "run_times": {"this_property": ["Drawing of randomly displaced supercells: 2 s on 4 vCPUs (Intel Xeon).", "r²SCAN+rVV10 single point, 74 runs: from 44 s (60 atoms, 12 k-points) to 3.7 min (100 atoms, 18 k-points) on 16 vCPUs, summing to 1.9 h.", "r²SCAN DFPT permittivity and Born charges with their ground state (20 atoms, 108 k-points, 108-point k-mesh for the density and further k-points of its own for the field's response): 7.5 min on 16 vCPUs (AMD EPYC).", "phono3py and FourPhonon, phonon Boltzmann transport with three-phonon scattering and randomly sampled four-phonon processes, after a fit of force constants to given forces (20 atoms, 441 three-phonon q-points): 7.5 min on 16 vCPUs (Intel Xeon).", "Together these used 34 vCPU-hours."]}}